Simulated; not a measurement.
{"formula": "C6H12MnN8O4", "space_group": "P-1", "property": "refractive index and optical absorption", "method": {"name": "r²SCAN+rVV10 by independent particles, moved to HSE06's gap, without excitons, local fields, phonons or spin–orbit coupling", "program": "dft", "known_error": "We have no test on magnets, and in our tests on 54 other crystals with direct gaps over 1.2 eV, it missed the refractive index measured below the gap by 3% on average."}, "notes": ["In a magnet one shift for all transitions is crude, and those within an ion's own shell, which colour many such crystals, are missing. Local fields would lower the index and the absorption most for light polarised perpendicular to its chains.", "The onsets share the error of HSE06's gap. In our tests on eight chalcogenides of divalent manganese, HSE06 missed the measured gap by 0.3 eV on average, and was about 1 eV too narrow in the one oxide.", "The remaining notes are on the crystal's structure and ground state.", "r²SCAN makes azides too stable beside N₂. So an azide can seem stable though the real one would release energy by giving off N₂.", "Without a U, the gap in r²SCAN+rVV10 of a compound with moments on an open d shell can be several times too narrow.", "r²SCAN+rVV10 can choose the wrong magnetic order, or give one to a crystal that really has none."], "caution": "The crystal's structure or ground state is in some doubt; see the notes after the results.", "structure": {"cell": {"a": 5.418, "b": 8.188, "c": 7.5, "alpha": 62.84, "beta": 88.95, "gamma": 87.11}, "sites": [["Mn", "1a", 0, 0, 0], ["C", "2i", 0.1612, 0.5067, 0.3516], ["C", "2i", 0.212, 0.3966, 0.5508], ["C", "2i", 0.3227, 0.5142, 0.1875], ["O", "2i", 0.1075, 0.2774, 0.8844], ["O", "2i", 0.2807, 0.9152, 0.2263], ["N", "2i", 0.0543, 0.388, 0.697], ["N", "2i", 0.1647, 0.7962, 0.6227], ["N", "2i", 0.2099, 0.8784, 0.7086], ["N", "2i", 0.2562, 0.9608, 0.7983], ["H", "2i", 0.3828, 0.6537, 0.0966], ["H", "2i", 0.2322, 0.8823, 0.3655], ["H", "2i", 0.2205, 0.4749, 0.0896], ["H", "2i", 0.3778, 0.3088, 0.602], ["H", "2i", 0.4413, -0.0262, 0.2049], ["H", "2i", 0.4841, 0.421, 0.2489]], "relaxed_in": "r²SCAN+rVV10", "starting_structure": "a measured one from the Crystallography Open Database"}, "values": {"refractive_index_at_long_wavelengths": 1.92, "electronic_permittivity": 3.68, "refractive_index_at_589_nm": 2.34, "refractive_index_at_589_nm_by_polarisation": {"nearly perpendicular to the bc plane": 1.69, "at 24° from b": 2.06, "at 51° from c": 3.05}, "birefringence_at_long_wavelengths": 0.505, "birefringence_at_589_nm": 1.355, "abbe_number": null, "onset_of_direct_absorption_at_1_per_μm_eV": 2.2, "onset_above_band_gap_eV": 0.1, "onset_of_direct_absorption_at_10_per_μm_eV": 2.25, "direct_absorption_at_589_nm_per_μm": 0, "efficiency_of_an_ideal_solar_cell_0.5_μm_thick_by_direct_absorption_percent": 14.7}, "ground_state": {"method": "r²SCAN+rVV10", "program": "dft", "energy_above_hull_meV_per_atom": 356, "magnetic_order": "antiferromagnetic"}, "notes_on_the_results": {"notes": ["Every transition is moved up by 0.96 eV, which makes the least direct gap 2.20 eV, as in HSE06. The band gap in HSE06 is 2.10 eV, and without phonons nothing is absorbed between the two.", "The transition across r²SCAN+rVV10's least direct gap is weak: its Kane energy 2|p|²/m is 0.49 eV, as a mean over polarisations. The first transition at that point whose mean Kane energy is 1 eV or more lies 2.77 eV higher. But absorption is strong just above that gap, so the transition across the least direct gap doesn't describe the edge.", "Some polarisation reaches 1 per μm at 2.20 eV, and each has done so by 3.44 eV. But they don't all reach it at once until 3.74 eV.", "Up to 9 eV, the mean ε₂, smoothed, has peaks of 3.9 at 2.5 eV, 2.7 at 5.1 eV, 4.2 at 6.5 eV and 4.1 at 7.1 eV.", "The mean index doesn't rise from 656 nm to 486, where it is 2.14 and 2.11, so it has no Abbe number.", "Sunlight (AM1.5G) offers 12.5 mA/cm² above the band gap of 2.10 eV, of which a film 500 nm thick on a mirror, with no reflection at its front, absorbs 8.9 by direct transitions. With only the radiative loss of a perfect absorber with that gap, a film's efficiency would be 14.7%.", "The remaining notes are on the crystal's structure and ground state.", "The crystal's relaxation moved far from the starting structure.", "Its volume ends 5% smaller than in the measured structure from which it began. The calculation leaves out thermal and zero-point expansion."]}, "run_times": {"this_property": ["HSE06 single point with band energies (62 atoms, 16 k-points, bands at 5 k-points, spin-polarised): 95 s on 32 vCPUs (AMD EPYC).", "r²SCAN+rVV10 single point with independent-particle optics, 2 runs (62 atoms, 80 k-points, spin-polarised): 2.7 min (1 k-point for the optics, 84 empty bands) and 58 min (156 empty bands) on 16 vCPUs (AMD EPYC).", "Together these used 17 vCPU-hours."]}}